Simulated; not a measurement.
{"formula": "C16H14F6N4O6S2Te2", "space_group": "P-1", "property": "electric field gradients and quadrupole couplings", "method": {"name": "r²SCAN+rVV10", "program": "dft", "known_error": "In our tests on 74 crystals, 83 quadrupole couplings of various elements lay typically 10% from the measured ones, and within 25% four times in five, though small ones can be far off."}, "notes": ["The gradients are for atoms at rest. Vzz is the tensor's principal value of largest size. A coupling is the size of eQVzz/h, for the isotope's tabulated quadrupole moment Q (Stone, IAEA, INDC(NDS)-0833, 2021). A site's number counts its element's sites in the structure's order.", "Spin–orbit coupling is left out, which can move the gradients at and beside Te. In our tests it moved some heavy elements' by next to nothing, and Bi's in Bi₂Se₃ by over half.", "Our tests had no ²H, and no ¹⁴N in a molecule. Where water or a CH₃, NH₃ or NH₄ group turns, a measured coupling is an average, and can be far smaller."], "caution": "Some of these results are doubtful; see the notes after them.", "values": {"sites": {"C1": {"Vzz_1e21_V_per_m2": 2.4, "asymmetry": 0.99}, "C2": {"Vzz_1e21_V_per_m2": 2.41, "asymmetry": 0.57}, "C3": {"Vzz_1e21_V_per_m2": 2.52, "asymmetry": 0.77}, "C4": {"Vzz_1e21_V_per_m2": 3.82, "asymmetry": 0.23}, "C5": {"Vzz_1e21_V_per_m2": 3.93, "asymmetry": 0.23}, "C6": {"Vzz_1e21_V_per_m2": 2.63, "asymmetry": 0.53}, "C7": {"Vzz_1e21_V_per_m2": 3.23, "asymmetry": 0.18}, "C8": {"Vzz_1e21_V_per_m2": -3.97, "asymmetry": 0.05}, "H1": {"Vzz_1e21_V_per_m2": 2.92, "asymmetry": 0.07, "isotope": "2H", "quadrupole_coupling_size_MHz": 0.202, "highest_NQR_line_MHz": 0.155}, "H2": {"Vzz_1e21_V_per_m2": 2.72, "asymmetry": 0.06, "isotope": "2H", "quadrupole_coupling_size_MHz": 0.188, "highest_NQR_line_MHz": 0.144}, "H3": {"Vzz_1e21_V_per_m2": 2.66, "asymmetry": 0.07, "isotope": "2H", "quadrupole_coupling_size_MHz": 0.184, "highest_NQR_line_MHz": 0.141}, "H4": {"Vzz_1e21_V_per_m2": 2.74, "asymmetry": 0.04, "isotope": "2H", "quadrupole_coupling_size_MHz": 0.189, "highest_NQR_line_MHz": 0.144}, "H5": {"Vzz_1e21_V_per_m2": 2.72, "asymmetry": 0.09, "isotope": "2H", "quadrupole_coupling_size_MHz": 0.188, "highest_NQR_line_MHz": 0.145}, "H6": {"Vzz_1e21_V_per_m2": 2.87, "asymmetry": 0.05, "isotope": "2H", "quadrupole_coupling_size_MHz": 0.198, "highest_NQR_line_MHz": 0.151}, "H7": {"Vzz_1e21_V_per_m2": 2.73, "asymmetry": 0.08, "isotope": "2H", "quadrupole_coupling_size_MHz": 0.189, "highest_NQR_line_MHz": 0.145}, "O1": {"Vzz_1e21_V_per_m2": 11.5, "asymmetry": 0.32, "isotope": "17O", "quadrupole_coupling_size_MHz": 7.12, "highest_NQR_line_MHz": 2.09}, "O2": {"Vzz_1e21_V_per_m2": 11.7, "asymmetry": 0.3, "isotope": "17O", "quadrupole_coupling_size_MHz": 7.24, "highest_NQR_line_MHz": 2.14}, "O3": {"Vzz_1e21_V_per_m2": 11.7, "asymmetry": 0.24, "isotope": "17O", "quadrupole_coupling_size_MHz": 7.27, "highest_NQR_line_MHz": 2.16}, "N1": {"Vzz_1e21_V_per_m2": -3.72, "asymmetry": 0.16, "Vzz_axis": "at 49° to its shortest bond (to C)", "isotope": "14N", "quadrupole_coupling_size_MHz": 1.84, "highest_NQR_line_MHz": 1.45}, "N2": {"Vzz_1e21_V_per_m2": 2.17, "asymmetry": 0.04, "Vzz_axis": "at 36° to its shortest bond (to C)", "isotope": "14N", "quadrupole_coupling_size_MHz": 1.07, "highest_NQR_line_MHz": 0.814}, "Te": {"Vzz_1e21_V_per_m2": -79.1, "asymmetry": 0.85}, "S": {"Vzz_1e21_V_per_m2": 2.58, "asymmetry": 0.51, "isotope": "33S", "quadrupole_coupling_size_MHz": 4.32, "highest_NQR_line_MHz": 2.25}, "F1": {"Vzz_1e21_V_per_m2": 26.9, "asymmetry": 0.01}, "F2": {"Vzz_1e21_V_per_m2": 27.1, "asymmetry": 0.01}, "F3": {"Vzz_1e21_V_per_m2": 27.3, "asymmetry": 0.02}}}, "structure": {"cell": {"a": 6.647, "b": 7.967, "c": 11.062, "alpha": 101.56, "beta": 94.44, "gamma": 107.35}, "sites": [["C", "2i", -0.0018, 0.2099, 0.1968], ["C", "2i", 0.0469, 0.0809, 0.2547], ["C", "2i", 0.1001, 0.2556, 0.0908], ["C", "2i", 0.1902, 0.0017, 0.2096], ["C", "2i", 0.2428, 0.7278, 0.6603], ["C", "2i", 0.2464, 0.1674, 0.0457], ["C", "2i", 0.2899, 0.0454, 0.1054], ["C", "2i", 0.3186, 0.2289, 0.5604], ["H", "2i", 0.0294, 0.9535, 0.6669], ["H", "2i", 0.1234, 0.6902, 0.5775], ["H", "2i", 0.3387, 0.8698, 0.674], ["H", "2i", 0.2297, 0.9036, 0.2537], ["H", "2i", 0.3198, 0.199, 0.9653], ["H", "2i", 0.4024, 0.9773, 0.0745], ["H", "2i", 0.3451, 0.6443, 0.6478], ["O", "2i", 0.2806, 0.6759, 0.3447], ["O", "2i", 0.448, 0.2, 0.7811], ["O", "2i", 0.5023, 0.5025, 0.746], ["N", "2i", 0.05, 0.3789, 0.0428], ["N", "2i", 0.1376, 0.7029, 0.7692], ["Te", "2i", 0.1627, 0.5217, 0.879], ["S", "2i", 0.4787, 0.6767, 0.2989], ["F", "2i", 0.1249, 0.2263, 0.5896], ["F", "2i", 0.3074, 0.0591, 0.5078], ["F", "2i", 0.3629, 0.3288, 0.4766]], "relaxed_in": "r²SCAN+rVV10", "starting_structure": "a measured one from the Crystallography Open Database"}, "ground_state": {"method": "r²SCAN+rVV10", "program": "dft", "energy_above_hull_meV_per_atom": 320, "magnetic_order": "none"}, "notes_on_the_results": {"notes": ["By Löwdin's projections, N1's p orbital along the axis of Vzz holds 1.45 electrons, and the two across it 1.29 each on average; N2's p orbital along the axis of Vzz holds 1.19 electrons, and the two across it 1.36 each on average. These counts move charge from anions to cations, so they compare only between sites with like neighbours, and to about 0.03 electron. In our tests an imbalance of under 0.2 electron followed the gradient poorly.", "Where the asymmetry is near 1, Vzz's sign and axis say little.", "The remaining notes are on the crystal's structure and ground state.", "Its volume ends 8% smaller than in the measured structure from which it began. The calculation leaves out thermal and zero-point expansion.", "In our tests on crystals of molecules, so narrow a gap in r²SCAN+rVV10 was typically 25 to 40% narrower than HSE06's, which may itself be too narrow."]}, "run_times": {"this_property": ["r²SCAN+rVV10 single point with electric field gradients (50 atoms, 90 k-points): 27 s on 16 vCPUs (AMD EPYC).", "r²SCAN+rVV10 single point (50 atoms, 90 k-points): 45 s on 16 vCPUs (AMD EPYC).", "Together these used 19 vCPU-minutes."]}}